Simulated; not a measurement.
{"formula": "SrTe2F10", "space_group": "C2/c", "property": "spin–orbit splittings at the band edges", "method": {"name": "r²SCAN with spin–orbit coupling", "program": "dft", "known_error": "In our tests on 11 semiconductors with no atom heavier than tellurium, r²SCAN's split-off energies were typically 5% under the measured ones (in Carrier and Wei, arXiv:cond-mat/0403409), while its gaps are usually too narrow, and its spin splittings have had only one test against measurement (Sakano et al., arXiv:1205.3005)."}, "notes": ["The bands, and so the gap, were made self-consistent with spin–orbit coupling, with no atom moved.", "The crystal has an inversion, which with time reversal keeps every level twofold, so no band's spins are split.", "Coordinates of k are in the reciprocal axes of the conventional cell.", "The remaining notes are on the crystal's structure and ground state.", "The gap of a halide in r²SCAN+rVV10 is typically 25 to 35% too narrow, by our tests."], "values": {"r²SCAN_gap_without_the_coupling_eV": 5.63, "r²SCAN_gap_with_the_coupling_eV": 5.54, "valence_top_at": "near k = (0.02, 0.31, 0)", "conduction_bottom_at": "near k = (0.98, 0.35, 0)", "valence_spin_splitting_meV": 0, "valence_spin_splitting_coefficient_α_eV_Å": 0, "conduction_spin_splitting_meV": 0, "conduction_spin_splitting_coefficient_α_eV_Å": 0}, "structure": {"cell": {"a": 16.938, "b": 4.642, "c": 9.758, "beta": 110.91}, "sites": [["Sr", "4e", 0, 0.0509, 0.25], ["Te", "8f", 0.1578, 0.4648, 0.5598], ["F", "8f", 0.0587, 0.251, 0.5502], ["F", "8f", 0.0692, 0.4181, 0.8636], ["F", "8f", 0.1055, 0.2657, 0.1567], ["F", "8f", 0.1653, 0.1006, 0.4532], ["F", "8f", 0.2019, 0.2629, 0.7459]], "relaxed_in": "r²SCAN+rVV10", "starting_structure": "a calculated one from the Open Quantum Materials Database"}, "ground_state": {"method": "r²SCAN+rVV10", "program": "dft", "energy_above_hull_meV_per_atom": 0, "magnetic_order": "none"}, "notes_on_the_results": {"notes": ["Without the coupling, neither edge is a threefold level that lies clear of the other bands, so no split-off energy is given."]}, "run_times": {"this_property": ["r²SCAN single point (26 atoms, 36 k-points): 19 s on 4 vCPUs (AMD EPYC).", "r²SCAN single point (26 atoms, 108 k-points): 11 s on 16 vCPUs (AMD EPYC).", "r²SCAN single point with band energies, 3 runs (26 atoms, 36 k-points): from 8 s (bands at 15 k-points) to 17 s (bands at 33 k-points) on 16 vCPUs (AMD EPYC), summing to 38 s.", "r²SCAN+SOC single point with band energies (26 atoms, 36 k-points, with a search for the band edges over many further k-points): 47 s on 16 vCPUs (AMD EPYC).", "Together these used 27 vCPU-minutes."]}}